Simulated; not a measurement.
{"series": "MoOCl2* → MoOCl* + Cl*, on the clean faces of conductors", "what_changes": "the face", "about": "These values are gathered from the members' own records, and the series may have further members that aren't given here. A pair of members is compared in the methods that have both. The methods disagree on it if two put it in opposite orders, each by more than any stated margin, and it's otherwise too close to tell if one is within that margin. Signs are counted likewise. A percentage is null where the mean size is within the margin. Agreement between methods doesn't show that they're right.", "quantities": [{"quantity": "the reaction's energy, in eV", "methods_and_checks": ["Plane-wave PAW DFT. rev-vdW-DF2 made the structures and vibrations, from starts that learned potentials proposed, and r²SCAN+rVV10, optB88-vdW and RPBE are single points on those structures. optB88-vdW is close kin to rev-vdW-DF2, so their agreement shows little, and RPBE has no dispersion, so it binds large fragments too weakly. A star marks what is adsorbed. Each fragment is alone in its cell on a clean face, where a film that grows is crowded and rough. Energies are electronic, with no zero-point energy unless they say so. Against 9 binding energies of H, O and small molecules on Ru, Rh and Ir, derived from measurements, the mean absolute error was 0.33 eV (29% of the mean size) in rev-vdW-DF2, 0.49 (43%) in r²SCAN+rVV10, 0.33 (29%) in optB88-vdW and 0.29 (25%) in RPBE. In rev-vdW-DF2, all of them were too strong. RPBE's error is mostly that of NH₃ and two alkanes, which it binds too weakly or not at all. In rev-vdW-DF2, 7 differences between them of over 0.2 eV (0.61 on average) were 25% off, and 100% had the right sign. So rev-vdW-DF2 missed our pass mark (0.2 eV and 25%, with differences under 50% off and 85% right in sign). Trends between faces are barely tested. No measured case had a halogen, a precursor or a large ligand, or was on Mo or a compound. In all 26 whole reactions that were checked against tabulated enthalpies (of metal halides, carbonyls and RuO₄), all four methods put the way from the gaseous precursor to the film too far uphill, by a mean 1.6 to 1.9 eV a molecule (47% to 57% of the mean size). Their spread doesn't show this error, and how it's shared among the steps is unknown."], "members": [{"member": "Mo(110)", "rev-vdW-DF2": -0.69, "r²SCAN+rVV10": -0.73, "optB88-vdW": -0.66, "RPBE": -0.65}, {"member": "Mo(111)", "rev-vdW-DF2": -0.14, "r²SCAN+rVV10": -0.17, "optB88-vdW": -0.15, "RPBE": -0.1}, {"member": "Mo(321)", "rev-vdW-DF2": -0.66, "r²SCAN+rVV10": -0.7, "optB88-vdW": -0.7}, {"member": "Mo₃Si(110)", "rev-vdW-DF2": -0.03, "r²SCAN+rVV10": -0.09, "optB88-vdW": -0.02, "RPBE": -0.2}, {"member": "Mo₅Si₃(110)", "rev-vdW-DF2": -0.13, "r²SCAN+rVV10": -0.09, "optB88-vdW": -0.17, "RPBE": -0.17}, {"member": "hexagonal MoSi₂(10-11)", "rev-vdW-DF2": -0.07, "r²SCAN+rVV10": -0.12, "optB88-vdW": -0.07, "RPBE": 0.12}, {"member": "tetragonal MoSi₂(110)", "rev-vdW-DF2": 0.04, "r²SCAN+rVV10": 0.05, "optB88-vdW": 0.05, "RPBE": -0.26}, {"member": "tetragonal MoSi₂(112)", "rev-vdW-DF2": -0.75, "r²SCAN+rVV10": -0.74, "optB88-vdW": -0.78, "RPBE": -1.07}, {"member": "β-Mo₂N(001)", "rev-vdW-DF2": -0.55, "r²SCAN+rVV10": -0.56, "optB88-vdW": -0.51, "RPBE": -0.49}]}, {"quantity": "the barrier, as the rise from the reactants to the highest of them, the top and the products, in eV"}]}